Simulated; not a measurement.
{"material": "amorphous SiO₂/largely crystalline HfO₂ with an oxide layer of 50% Be and 50% V", "family": "dipole layers between amorphous silica and largely crystalline hafnia", "design": {"dopant": "V", "codopant": "Be", "share": 50}, "added_cations_1e14_per_cm2": {"Be": 3.63, "V": 3.63}, "method": "Learned potentials made this structure. NEP89 quenched the two films, and PET-MAD relaxed them, and then, with every mass set to 25 u, melted the middle of the stack at 5000 K, held it at 3200 K for 4.5 ps, cooled it to 1400 K in 9 ps and then to 100 K, and relaxed it. r²SCAN at 500 eV (PAW, Γ point, dipole correction) then relaxed it for up to 12 steps, towards 0.12 eV/Å. Atoms tagged 0 stayed where the potentials put them, and those tagged 2 moved as one body. The undoped stacks' and crystalline oxides' values were calculated beforehand in the DFT code, with the same PAW files. A threshold shift is the vacuum step of a blank, which is the same stack with a layer of HfO₂, less this stack's.", "check_against_measurements": "This method missed its check: for six elements, differences between mean shifts were 0.32 V off, where 0.25 was allowed and predicting no change gives 0.44. That supports a large change's direction, and not its size. The other quantities are unchecked. No measured shift was compared for Be. No measured shift was compared for V.", "limits": "There is no silicon channel, gate metal or fixed charge, and the layer was put at the interface by hand. The potentials have no explicit long-range electrostatics. PET-MAD's energies favour large dipoles more than r²SCAN's do, so it probably exaggerates differences between layers. The slab's free faces can set its gap. The melt's height is fixed by an assumed volume for each oxide, which the added thickness mostly repeats.", "note": "This is one small glass. Its step scatters from glass to glass by 0.6 to 1.2 V, depending on the layer, so only the mean of many is a prediction. A state's shares are as the DFT code divides it among the atoms, and another division would give other shares.", "zero_of_the_shifts": "The blank only adds HfO₂ to HfO₂, which should shift nothing, yet its vacuum step lies 0.26 ± 0.05 V from that of the stack with no layer, for an unknown cause. So the zero of these shifts is unsure by about that much, and those from the blank were mostly more negative than the measured ones.", "threshold_shift_of_all_cells_V": {"mean": 0.004, "standard_error": 0.084, "cells": 123, "mean_from_the_stack_with_no_layer": 0.261}, "r2SCAN": {"vacuum_step_hafnia_less_silica_eV": -2.087, "slab_gap_eV": 1.683, "highest_filled_state_shares": {"Si": 0.01, "O": 0.95, "Hf": 0.02, "Be": 0.01, "V": 0.02}, "lowest_empty_state_shares": {"Si": 0.0, "O": 0.26, "Hf": 0.02, "Be": 0.01, "V": 0.71}, "threshold_shift_V": 0.234, "largest_force_left_eV_per_angstrom": 0.043, "dopants": {"Be": {"effective_coordination_number": 3.13, "oxygen_bond_angstrom": 1.569, "share_of_its_oxygens_on_Si": 0.36, "share_of_its_oxygens_on_Hf": 0.55}, "V": {"effective_coordination_number": 4.09, "oxygen_bond_angstrom": 1.74, "share_of_its_oxygens_on_Si": 0.18, "share_of_its_oxygens_on_Hf": 0.71}}, "Si_O_Si_bridges": 43, "oxygens_on_one_Si": 10, "O_O_bonds": 0}, "structure_from_the_learned_potentials": {"cell_angstrom": [10.5, 10.5, 29.0], "elements": "Si Si Si O O O O O Si O O O O O O O O O Si O Si O O O Si O O O O O Si O Si O O Si Si O Si Si Si O O O Si O O O Si O O Si O Si Si O O O O O O O O Si O O O Si Si O Si Si Hf O O Hf Hf O Hf O O O O O O Hf O Hf O Hf Hf O O Hf Hf O O O O Hf O O Hf O O O O Hf Hf Hf O Hf O O O O O Hf O O O O O Hf O Hf Hf O Hf O O O Hf O Hf O O O O O Hf O O O Be O Be O Be O O O O Be O O V V O V V O O O O O", "tags": "1010001100100101101101001010101101011000111101100110110100011001010110001221222122211212222212121222111211211122111121211121212211112222212111211111111111111111111111", "positions_angstrom": [[5.159, 8.544, 11.227], [5.356, 6.507, 5.964], [5.22, 2.511, 9.133], [4.18, 5.397, 5.803], [1.628, 4.806, 5.732], [1.114, 8.47, 7.898], [4.834, 4.138, 9.32], [9.694, 7.101, 16.078], [8.049, 5.33, 6.176], [6.78, 2.412, 8.629], [2.902, 3.873, 16.578], [6.089, 2.103, 6.112], [2.906, 4.525, 8.028], [4.221, 0.854, 15.562], [0.042, 10.028, 6.1], [9.227, 3.364, 11.833], [5.626, 7.702, 12.533], [6.75, 5.894, 5.371], [3.595, 5.335, 9.185], [6.017, 9.892, 11.06], [1.043, 8.726, 6.306], [5.542, 7.733, 9.885], [2.514, 9.02, 5.747], [9.442, 9.755, 8.432], [0.302, 1.832, 9.577], [4.476, 9.098, 7.65], [3.576, 8.892, 11.162], [7.927, 3.803, 6.685], [1.643, 9.895, 12.63], [8.487, 1.21, 6.881], [10.005, 4.277, 10.745], [0.536, 3.416, 9.817], [0.017, 8.71, 9.056], [0.367, 5.382, 11.531], [3.513, 2.834, 6.091], [1.043, 0.861, 12.249], [8.882, 1.779, 11.622], [0.571, 7.324, 5.646], [4.574, 1.642, 6.464], [4.758, 7.742, 8.484], [1.597, 4.777, 16.672], [1.295, 1.084, 10.62], [5.057, 1.864, 10.607], [1.738, 1.999, 13.081], [0.358, 5.767, 6.085], [9.27, 1.511, 10.057], [0.934, 8.91, 10.376], [5.62, 6.753, 7.547], [9.351, 6.058, 8.611], [2.894, 5.413, 10.607], [8.959, 4.965, 9.724], [4.083, 9.208, 6.07], [4.342, 6.098, 14.278], [1.912, 5.693, 11.861], [9.804, 0.37, 7.304], [9.632, 7.415, 9.41], [4.896, 7.964, 5.345], [0.142, 5.61, 7.706], [4.504, 1.344, 8.068], [7.348, 1.438, 11.848], [2.477, 4.686, 12.984], [0.369, 1.413, 8.008], [4.37, 0.25, 5.646], [5.252, 7.348, 14.081], [9.456, 5.36, 5.35], [1.934, 7.257, 12.275], [3.315, 7.041, 8.651], [2.009, 8.725, 11.578], [5.869, 0.896, 11.609], [8.207, 6.273, 7.497], [3.06, 4.377, 6.404], [7.349, 2.369, 7.093], [6.196, 7.63, 18.381], [9.87, 5.242, 23.599], [6.373, 8.049, 23.654], [8.243, 10.215, 19.585], [1.123, 9.2, 23.223], [9.872, 10.492, 23.6], [8.12, 3.95, 23.228], [6.397, 1.207, 19.794], [1.122, 7.73, 21.832], [1.12, 5.206, 21.641], [2.87, 5.243, 23.594], [3.906, 3.295, 14.23], [8.717, 0.367, 17.748], [2.872, 1.367, 22.124], [1.323, 1.396, 18.29], [8.124, 9.199, 23.227], [6.368, 2.8, 23.655], [6.371, 1.363, 22.129], [1.121, 3.95, 23.222], [8.119, 2.479, 21.841], [8.009, 3.162, 18.414], [2.872, 6.616, 22.124], [8.15, 4.884, 19.614], [4.63, 10.456, 21.642], [6.463, 9.205, 19.586], [2.872, 8.053, 23.65], [4.627, 5.207, 21.643], [4.622, 3.95, 23.225], [2.778, 6.364, 19.995], [9.917, 3.754, 19.843], [1.156, 10.273, 19.496], [8.122, 7.729, 21.838], [6.676, 10.336, 14.99], [8.608, 5.291, 15.036], [8.121, 5.203, 21.644], [9.849, 8.932, 17.066], [8.349, 1.033, 15.74], [4.528, 2.824, 16.113], [4.624, 7.731, 21.836], [9.869, 1.364, 22.127], [2.863, 9.124, 19.784], [9.629, 10.015, 15.499], [9.828, 9.075, 19.26], [6.56, 6.458, 19.969], [8.121, 10.454, 21.645], [10.014, 2.352, 18.242], [6.371, 5.24, 23.601], [9.838, 1.055, 20.015], [1.766, 6.108, 17.661], [6.104, 3.974, 15.464], [1.12, 10.456, 21.64], [2.913, 7.707, 18.348], [9.875, 8.052, 23.65], [4.556, 10.425, 19.406], [4.625, 9.2, 23.225], [1.119, 2.479, 21.833], [0.998, 5.076, 19.525], [2.869, 1.068, 20.109], [4.576, 8.914, 17.933], [6.286, 3.896, 19.968], [6.373, 6.614, 22.128], [4.622, 2.481, 21.835], [9.871, 6.615, 22.126], [6.372, 10.49, 23.603], [2.873, 10.493, 23.593], [9.595, 2.38, 16.332], [2.87, 2.802, 23.648], [6.62, 7.133, 15.042], [4.473, 4.862, 19.508], [4.564, 6.401, 18.145], [9.872, 2.802, 23.652], [9.823, 6.247, 19.9], [2.604, 3.125, 13.402], [7.908, 2.355, 14.24], [2.803, 2.125, 18.894], [5.209, 3.784, 17.874], [10.085, 5.782, 15.277], [4.205, 1.527, 18.18], [2.796, 3.721, 19.43], [9.912, 0.876, 12.498], [0.551, 4.07, 17.724], [3.779, 4.798, 13.873], [5.016, 0.727, 12.991], [6.536, 1.785, 16.945], [7.894, 6.63, 16.123], [7.375, 3.988, 14.334], [4.516, 8.714, 14.619], [6.346, 2.551, 18.488], [5.092, 10.385, 14.532], [1.32, 8.955, 17.706], [6.775, 4.487, 12.947], [7.431, 5.808, 17.539], [7.803, 8.23, 17.198], [0.911, 5.149, 15.291]]}, "structure_after_r2SCAN": {"cell_angstrom": [10.5, 10.5, 29.0], "elements": "Si Si Si O O O O O Si O O O O O O O O O Si O Si O O O Si O O O O O Si O Si O O Si Si O Si Si Si O O O Si O O O Si O O Si O Si Si O O O O O O O O Si O O O Si Si O Si Si Hf O O Hf Hf O Hf O O O O O O Hf O Hf O Hf Hf O O Hf Hf O O O O Hf O O Hf O O O O Hf Hf Hf O Hf O O O O O Hf O O O O O Hf O Hf Hf O Hf O O O Hf O Hf O O O O O Hf O O O Be O Be O Be O O O O Be O O V V O V V O O O O O", "tags": "1010001100100101101101001010101101011000111101100110110100011001010110001221222122211212222212121222111211211122111121211121212211112222212111211111111111111111111111", "positions_angstrom": [[5.073, 8.695, 11.242], [5.356, 6.507, 5.964], [5.224, 2.532, 9.122], [4.18, 5.397, 5.803], [1.628, 4.806, 5.732], [1.114, 8.47, 7.898], [4.841, 4.163, 9.307], [9.461, 7.802, 16.285], [8.049, 5.33, 6.176], [6.78, 2.412, 8.629], [2.724, 4.574, 16.724], [6.089, 2.103, 6.112], [2.906, 4.525, 8.028], [4.115, 1.396, 15.683], [0.042, 10.028, 6.1], [9.2, 3.465, 11.824], [5.38, 7.923, 12.644], [6.75, 5.894, 5.371], [3.587, 5.338, 9.188], [5.992, 10.01, 11.185], [1.043, 8.726, 6.306], [5.487, 7.841, 9.926], [2.514, 9.02, 5.747], [9.442, 9.755, 8.432], [0.291, 1.867, 9.572], [4.476, 9.098, 7.65], [3.515, 9.098, 11.072], [7.927, 3.803, 6.685], [1.646, 10.039, 12.636], [8.487, 1.21, 6.881], [9.976, 4.339, 10.714], [0.483, 3.463, 9.78], [0.017, 8.71, 9.056], [0.341, 5.489, 11.429], [3.513, 2.834, 6.091], [1.112, 1.039, 12.268], [8.911, 1.87, 11.659], [0.571, 7.324, 5.646], [4.574, 1.642, 6.464], [4.758, 7.742, 8.484], [1.446, 5.515, 16.843], [1.326, 1.202, 10.631], [5.108, 1.94, 10.622], [1.874, 2.176, 13.054], [0.358, 5.767, 6.085], [9.276, 1.525, 10.104], [0.866, 9.055, 10.376], [5.62, 6.753, 7.547], [9.351, 6.058, 8.611], [2.888, 5.416, 10.621], [8.896, 4.982, 9.708], [4.083, 9.208, 6.07], [4.043, 6.553, 14.507], [1.863, 5.836, 11.803], [9.804, 0.37, 7.304], [9.661, 7.404, 9.417], [4.896, 7.964, 5.345], [0.142, 5.61, 7.706], [4.504, 1.344, 8.068], [7.39, 1.518, 11.982], [2.338, 4.95, 13.061], [0.369, 1.413, 8.008], [4.37, 0.25, 5.646], [5.011, 7.753, 14.22], [9.456, 5.36, 5.35], [1.916, 7.404, 12.173], [3.315, 7.041, 8.651], [1.974, 8.896, 11.541], [5.893, 1.032, 11.689], [8.207, 6.273, 7.497], [3.06, 4.377, 6.404], [7.349, 2.369, 7.093], [5.964, 8.419, 18.57], [9.633, 6.062, 23.799], [6.137, 8.869, 23.854], [8.031, 10.992, 19.799], [0.887, 10.02, 23.423], [9.635, 11.312, 23.8], [7.884, 4.769, 23.428], [6.121, 2.021, 20.019], [0.885, 8.55, 22.033], [0.884, 6.026, 21.841], [2.634, 6.062, 23.794], [3.731, 3.724, 14.447], [8.47, 1.005, 17.917], [2.635, 2.186, 22.324], [1.086, 2.143, 18.486], [7.887, 10.019, 23.427], [6.132, 3.619, 23.855], [6.134, 2.183, 22.33], [0.885, 4.77, 23.422], [7.883, 3.298, 22.041], [7.804, 3.914, 18.662], [2.636, 7.436, 22.324], [7.938, 5.678, 19.827], [4.394, 11.275, 21.842], [6.237, 10.017, 19.749], [2.636, 8.872, 23.85], [4.39, 6.026, 21.843], [4.386, 4.77, 23.425], [2.538, 7.168, 20.195], [9.714, 4.558, 20.027], [0.919, 11.039, 19.706], [7.886, 8.549, 22.038], [6.558, 10.9, 15.239], [8.438, 5.914, 15.318], [7.884, 6.023, 21.844], [9.603, 9.654, 17.275], [8.155, 1.706, 15.93], [4.316, 3.388, 16.351], [4.388, 8.55, 22.036], [9.633, 2.184, 22.327], [2.635, 9.922, 19.985], [9.483, 10.737, 15.706], [9.594, 9.84, 19.518], [6.346, 7.281, 20.169], [7.884, 11.274, 21.845], [9.82, 3.153, 18.432], [6.134, 6.06, 23.802], [9.588, 1.862, 20.198], [1.611, 6.846, 17.841], [5.907, 4.522, 15.66], [0.884, 11.275, 21.84], [2.687, 8.491, 18.546], [9.638, 8.872, 23.85], [4.316, 11.216, 19.59], [4.389, 10.02, 23.425], [0.883, 3.299, 22.033], [0.789, 5.875, 19.707], [2.641, 1.872, 20.309], [4.34, 9.686, 18.142], [6.071, 4.709, 20.179], [6.136, 7.434, 22.328], [4.386, 3.3, 22.035], [9.634, 7.435, 22.326], [6.136, 11.31, 23.803], [2.636, 11.312, 23.793], [9.301, 3.14, 16.554], [2.633, 3.622, 23.848], [6.37, 7.588, 15.237], [4.262, 5.637, 19.707], [4.356, 7.166, 18.356], [9.636, 3.622, 23.852], [9.604, 7.043, 20.078], [2.58, 3.398, 13.459], [7.728, 2.951, 14.369], [2.563, 2.894, 19.079], [4.981, 4.492, 18.088], [9.894, 6.49, 15.508], [3.895, 2.242, 18.302], [2.581, 4.498, 19.618], [9.992, 1.075, 12.57], [0.379, 4.827, 17.903], [3.49, 5.229, 14.1], [5.021, 1.032, 13.077], [6.328, 2.468, 17.219], [7.672, 7.263, 16.341], [7.221, 4.582, 14.576], [4.42, 9.2, 14.734], [6.161, 3.336, 18.71], [4.996, 10.88, 14.702], [1.064, 9.69, 17.941], [6.702, 5.166, 13.194], [7.234, 6.484, 17.788], [7.553, 8.902, 17.336], [0.747, 5.908, 15.472]]}, "run_times": ["melt and quench of 2 cells with the learned potential PET-MAD, 64 runs (166 atoms): 1,975 to 5,824 s each on 4 vCPUs (AMD EPYC, Intel Xeon).", "r²SCAN relaxation, 127 runs (166 atoms): 112 to 1,187 s each on 16 vCPUs (AMD EPYC, Intel Xeon).", "HSE06 single point, 4 runs (166 atoms): 580 to 856 s each on 16 vCPUs (AMD EPYC, Intel Xeon)."]}